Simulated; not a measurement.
{"fragment": "AlH2(N(CH3)2)", "formula": "AlC2H8N", "face": "W(110)", "about": "Part of a network of reactions for the thermal atomic layer deposition of W on itself. The slab was cut from the crystal at rev-vdW-DF2's lattice (a = 3.172 Å), and is 6.7 Å thick, with its lowest 50% of atoms held. In rev-vdW-DF2's tests of this slab with Cl, CO and an adatom, a finer k-mesh than the energies' moved an energy of adsorption by up to 0.04 eV (2.1%), a wider cell (where the site was the same) by 0.010 eV (0.5%), and more held layers by 0.02 eV (0.8%), where the percentages are of those energies' mean size.", "method": "Plane-wave PAW DFT. rev-vdW-DF2 made the structures and vibrations, from starts that learned potentials proposed, and r²SCAN+rVV10, optB88-vdW and RPBE are single points on those structures. optB88-vdW is close kin to rev-vdW-DF2, so their agreement shows little, and RPBE has no dispersion, so it binds large fragments too weakly. A star marks what is adsorbed. Each fragment is alone in its cell on a clean face, where a film that grows is crowded and rough. Energies are electronic, with no zero-point energy unless they say so. The slab is W64, with its lowest 32 atoms held, in a cell of 1.14 nm² by 25 Å, with a dipole correction. Its k-mesh is 3×3 for structures and 3×3 for energies, which are extrapolated from a Gaussian smearing of 0.2 eV. Each energy had a search for lower electronic states. rev-vdW-DF2's also tested for a magnet, and the other methods have spin only where it found one. Free molecules and solids were relaxed in rev-vdW-DF2 too, in cells and meshes of their own, and each method has one cutoff for them and the slab. Atoms count as bonded within 1.22 times the sum of their covalent radii plus 0.1 Å, and hollows of different stacking aren't told apart. Wavenumbers are with the slab held still, so by the reduced mass the stretch of a bond to one of its atoms is too low, by up to about half where that atom is much the lighter.", "search": "The learned potential PET-MAD relaxed 112 starts, which were made by docking it at random sites. It then tried 64 changes to the lowest. Another learned potential relaxed 144 more starts. DFT relaxed 5 of the proposed structures.", "known_errors": ["Against 9 binding energies of H, O and small molecules on Ru, Rh and Ir, derived from measurements, the mean absolute error was 0.33 eV (29% of the mean size) in rev-vdW-DF2, 0.49 (43%) in r²SCAN+rVV10, 0.33 (29%) in optB88-vdW and 0.29 (25%) in RPBE. In rev-vdW-DF2, all of them were too strong. RPBE's error is mostly that of NH₃ and two alkanes, which it binds too weakly or not at all. In rev-vdW-DF2, 7 differences between them of over 0.2 eV (0.61 on average) were 25% off, and 100% had the right sign. So rev-vdW-DF2 missed our pass mark (0.2 eV and 25%, with differences under 50% off and 85% right in sign). Trends between faces are barely tested. No measured case had a halogen, a precursor or a large ligand, or was on Mo or a compound.", "In all 26 whole reactions that were checked against tabulated enthalpies (of metal halides, carbonyls and RuO₄), all four methods put the way from the gaseous precursor to the film too far uphill, by a mean 1.6 to 1.9 eV a molecule (47% to 57% of the mean size). Their spread doesn't show this error, and how it's shared among the steps is unknown.", "A random 75 early fragments were searched again, about three times as hard and from another seed. In rev-vdW-DF2 that found a state over 0.1 eV lower (3% of a mean formation energy) in 6 of them, by at most 0.8 eV. The larger ones among them had had about 50 to 65 starts on PET-MAD, where later ones have 112."], "first_starts_that_became_something_else_on_PET-MAD": {"AlH(N(CH3)2)* + H*": 54, "Al(N(CH3)2)* + 2 H*": 12}, "adsorption_energy_eV": {"reaction": "AlH2(N(CH3)2)(g) → AlH2(N(CH3)2)*", "rev-vdW-DF2": -3.45, "r²SCAN+rVV10": -3.97, "optB88-vdW": -3.3, "RPBE": -2.26, "range": "1.71 eV, 53% of their mean size (0.67 eV without RPBE)", "signs": "agree"}, "formation_energy_eV": {"reaction": "Al(solid) + 2 CH4(g) + NH3(g) → AlH2(N(CH3)2)* + 1.5 H2(g)", "rev-vdW-DF2": -1.07, "r²SCAN+rVV10": -1.22, "optB88-vdW": -1.15, "RPBE": 0.5, "range": "1.72 eV, 175% of their mean size (0.15 eV without RPBE)", "signs": "differ, but only by RPBE's"}, "desorption": {"about": "Whole, by detailed balance with an ideal gas, assuming that every collision sticks with no barrier, on 15 sites a nm². It may react sooner. The adsorbate's atoms vibrate harmonically on a rigid slab, with imaginary modes and those under 50 cm⁻¹ raised to that, which understates the entropy of what is loosely bound.", "°C": [200, 300, 400], "rev-vdW-DF2_zero_point_change_on_adsorbing_eV": 0.05, "free_energy_of_adsorption_at_10_Pa_eV": {"rev-vdW-DF2": [-2.02, -1.73, -1.45], "r²SCAN+rVV10": [-2.54, -2.25, -1.97], "optB88-vdW": [-1.88, -1.59, -1.3], "RPBE": [-0.84, -0.55, -0.27]}, "log10_rate_constant_per_s": {"rev-vdW-DF2": [-17.6, -11.3, -6.9], "r²SCAN+rVV10": [-23.1, -15.9, -10.8], "optB88-vdW": [-16.0, -10.0, -5.9], "RPBE": [-5.0, -0.9, 1.9], "range": [18.1, 15.0, 12.7], "range_without_RPBE": [7.1, 5.9, 4.9]}}, "in_rev-vdW-DF2": {"bonded": "Al to 4 W; N to 1 W; H to 1 W (×2)", "bonds_to_the_slab_Å": {"Al1–W(s)": [2.58, 2.58, 2.75, 3.27], "N6–W(s)": [2.37], "H11–W(s)": [1.86], "H12–W(s)": [1.86]}, "own_bonds_Å": {"Al1–N6": 1.91, "C2–N6": 1.48, "N6–C7": 1.48, "Al1–H11": 1.78, "Al1–H12": 1.78}, "bader_charge_e": -0.15, "bader_charges_e": {"Al1": 1.77, "C2": 0.3, "N6": -1.33, "C7": 0.3}, "work_function_eV": {"clean": 5.02, "with_it": 4.15}, "d_band_centre_of_the_bonded_atoms_when_clean_eV": 0.0, "largest_move_of_a_slab_atom_Å": 0.13, "wavenumbers_cm-1": "87 105 158 163 229 265 277 279 318 344 380 418 429 543 911 1009 1066 1086 1097 1116 1117 1199 1372 1394 1402 1405 1417 1422 1427 1441 2870 2873 2924 2925 2992 2994", "poses_and_their_eV_above_it_on_the_structures_mesh": [["Al to 4 W; N to 1 W; H to 1 W (×2)", 0.0], ["Al to 3 W; N to 1 W; H to 1 W (×2)", 0.05], ["Al to 3 W; H to 1 W (×2)", 0.08], ["Al to 3 W; N to 1 W; H to 1 W", 0.13], ["Al to 3 W; H to 1 W (×2)", 0.15]], "structure_Å": "Al1 0.00 0.00 2.01; C2 2.66 -0.42 3.13; H3 3.59 -1.01 2.95; H4 2.50 -0.36 4.22; H5 2.82 0.59 2.73; N6 1.51 -1.07 2.47; C7 1.29 -2.37 3.13; H8 1.17 -2.24 4.22; H9 0.38 -2.85 2.73; H10 2.14 -3.05 2.95; H11 0.88 1.55 1.89; H12 -1.17 -1.34 1.89; W(s) 0.67 1.54 0.04; W(s) 1.62 -1.15 0.11; W(s) -2.11 1.49 0.01; W(s) -1.23 -1.14 0.04"}, "run_times": ["a search for a fragment's poses with the learned potential PET-MAD (76 atoms): 360 s on 16 vCPUs (AMD EPYC).", "relaxations with a learned potential, and not DFT (76 atoms): 19 s on one shared H100.", "rev-vdW-DF2 relaxation of a slab, 6 runs (64 to 76 atoms): 78 to 777 s each on 16 vCPUs (AMD EPYC, Intel Xeon).", "rev-vdW-DF2 single point on a slab, with a search for lower electronic states, 4 runs (64 to 76 atoms): 122 to 336 s each on 16 vCPUs (AMD EPYC, Intel Xeon).", "r²SCAN+rVV10 single point on a slab, with a search for lower electronic states, 2 runs (64 to 76 atoms): 151 to 254 s each on 16 vCPUs (AMD EPYC, Intel Xeon).", "optB88-vdW single point on a slab, with a search for lower electronic states, 2 runs (64 to 76 atoms): 45 to 139 s each on 16 vCPUs (AMD EPYC, Intel Xeon).", "RPBE single point on a slab, with a search for lower electronic states, 2 runs (64 to 76 atoms): 29 to 39 s each on 16 vCPUs (AMD EPYC).", "rev-vdW-DF2 force constants of an adsorbate by finite differences in the DFT code, 2 runs (76 atoms): 885 to 940 s each on 16 vCPUs (AMD EPYC)."]}